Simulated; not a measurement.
{"formula": "Ni4PdCu4", "space_group": "I4/mmm", "property": "plasma frequency and Fermi velocity", "method": {"name": "r²SCAN", "program": "The DFT code and BoltzTraP2 26.3.1", "known_error": "In our tests on 28 metals, its plasma frequencies missed the measured ones by 13% in the median and were mostly too high, most of all in the magnets Fe and FeSn, at 1.7 and 2.6 times the measured."}, "notes": ["BoltzTraP2 interpolated the bands from 8118 irreducible k-points. The sums over the Fermi surface are at 300 K, without spin–orbit coupling, averaged over magnetic domains. The plasma frequency is Drude's, unscreened. All electrons are taken to have one mean free path λ, which isn't calculated. Correlations that make electrons heavier are left out.", "These are the figures of the magnetic order that is given, and can change much with that order.", "The remaining notes are on the crystal's structure and ground state.", "r²SCAN can give a metal moments that are too large, or that the real one lacks, and can choose the wrong order."], "caution": "The crystal's structure or ground state is in some doubt; see the notes after the results.", "structure": {"cell": {"a": 7.579, "c": 3.587}, "sites": [["Ni", "8i", 0.3437, 0, 0], ["Pd", "2a", 0, 0, 0], ["Cu", "8h", 0.3286, 0.3286, 0]], "relaxed_in": "r²SCAN", "starting_structure": "a calculated one from the Alexandria database"}, "values": {"plasma_frequency_eV": 4.08, "rms_fermi_velocity_1e5_m_per_s": 3.22, "resistivity_times_mean_free_path_1e-16_ohm_m2": 11.0, "lowest_plasma_frequency_eV": 4.02, "highest_plasma_frequency_eV": 4.19, "resistivity_times_mean_free_path_along_best_axis_1e-16_ohm_m2": 10.9, "resistivity_times_mean_free_path_along_worst_axis_1e-16_ohm_m2": 11.1}, "ground_state": {"method": "r²SCAN", "program": "dft", "energy_above_hull_meV_per_atom": 78, "magnetic_order": "antiferromagnetic", "kind_of_order_is_decided_in_this_method": false}, "notes_on_the_results": {"notes": ["The plasma frequency is 4.02 eV in the ab plane and 4.19 along c, with a root mean square of 4.08. On their own k-mesh, these sums have 0.70 states per eV and atom at the Fermi level.", "The resistivity times λ is 10.9 × 10⁻¹⁶ Ω m² in the ab plane and 11.1 along c, with a harmonic mean of 11.0.", "The remaining notes are on the crystal's structure and ground state.", "The magnetic order is undecided, since the lowest states are too close to rank with confidence."]}, "run_times": {"this_property": ["r²SCAN single point with band energies, 67 runs (18 atoms, 648 k-points, spin-polarised): from 47 s (bands at 190 k-points) to 4.8 min (bands at 232 k-points) on 16 vCPUs, summing to 2.5 h.", "BoltzTraP2, band interpolation and Boltzmann transport, 5 runs (18 atoms, 28 bands): from 9 s (68 irreducible k-points) to 79 s (2,983 irreducible k-points) on 4 vCPUs (AMD EPYC), summing to 2.2 min.", "BoltzTraP2, band interpolation and Boltzmann transport (18 atoms, 28 bands, 8,118 irreducible k-points): 4.3 min on 32 vCPUs (AMD EPYC).", "Together these used 42 vCPU-hours."]}}